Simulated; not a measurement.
{"formula": "KNpO4", "space_group": "P2_1/c", "property": "refractive index and optical absorption", "method": {"name": "r²SCAN with spin–orbit coupling, by independent particles, with the shift that would give HSE06's gap without the coupling, and without excitons, local fields or phonons", "program": "dft", "known_error": "In our tests it missed 15 measured gaps of compounds of Tl, Pb or Bi by 0.4 eV on average, mostly too low, and eight refractive indices were 4% too high."}, "notes": ["Each transition is smeared by 0.1 eV, which limits how well an onset is placed.", "The remaining notes are on the crystal's structure and ground state.", "Where empty 5f levels set the gap, that in r²SCAN can be far narrower than a hybrid functional's, and we haven't tested it against measurement.", "With spin–orbit coupling a gap in r²SCAN is usually too narrow, so it needn't be nearer the real one than the gap without."], "caution": "Some of these results are doubtful; see the notes after them.", "values": {"refractive_index_at_long_wavelengths": 1.97, "electronic_permittivity": 3.88, "refractive_index_at_589_nm": 2.05, "refractive_index_at_589_nm_by_polarisation": {"at 16° from a": 1.97, "along b": 2.06, "at 27° from c": 2.13}, "birefringence_at_long_wavelengths": 0.123, "birefringence_at_589_nm": 0.164, "abbe_number": 13, "onset_of_direct_absorption_at_1_per_μm_eV": 2.99, "onset_above_band_gap_eV": 0.12, "onset_of_direct_absorption_at_10_per_μm_eV": 3.68, "direct_absorption_at_589_nm_per_μm": 0, "efficiency_of_an_ideal_solar_cell_0.5_μm_thick_by_direct_absorption_percent": 4.8}, "structure": {"cell": {"a": 6.207, "b": 5.762, "c": 5.829, "beta": 101.48}, "sites": [["K", "2a", 0, 0, 0], ["Np", "2d", 0.5, 0, 0.5], ["O", "4e", 0.2201, 0.1118, 0.4593], ["O", "4e", 0.4036, 0.6985, 0.7251]], "relaxed_in": "r²SCAN", "starting_structure": "a calculated one from the Alexandria database"}, "ground_state": {"method": "r²SCAN", "program": "dft", "energy_above_hull_meV_per_atom": 46, "magnetic_order": "none"}, "notes_on_the_results": {"notes": ["Every transition is moved up by 1.79 eV, which without the coupling would make the least direct gap 3.34 eV, as in HSE06. The coupling narrows r²SCAN's least direct gap by 0.46 eV, to 1.10 eV, which the shift makes 2.89 eV. It narrows r²SCAN's band gap by 0.46 eV, and the same change turns the 3.33 eV in HSE06 into 2.87 eV.", "Some polarisation reaches 1 per μm at 2.96 eV, and at 3.20 eV all of them do, a spread of 0.23 eV. The first polarisation lies nearly perpendicular to the ab plane and the last at 4° from a, 89° apart.", "Up to 10 eV, the mean ε₂, smoothed by 0.1 eV, has 5 peaks, of which the lowest in energy and the most prominent are 0.88 at 3.2 eV, 2.3 at 4.3 eV, 3.2 at 4.9 eV and 3.3 at 8.3 eV.", "Sunlight (AM1.5G) offers 2.6 mA/cm² above the band gap of 2.87 eV, of which a film 500 nm thick on a mirror, with no reflection at its front, absorbs 2.0. With only the radiative loss of a perfect absorber with that gap, a film's efficiency would be 4.8%. That is as uncertain as the absorption near the edge.", "Without the coupling, by the same functional and shift, absorption would reach 1 per μm at 3.77 eV, which is 0.44 eV above its band gap of 3.33 eV; the spread between polarisations would be 0.34 eV; the index at 589 nm would be 2.04; the Abbe number would be 17.4; a film's efficiency would be 0.7%.", "With an empty 5f shell, the real absorption can begin far under HSE06's gap. UO₃'s begins about 1 eV under it (Wei et al., Chem. Sci. 16, 6744, 2025), and uranyl salts absorb from 2.5 eV (Skrodzki et al., Sci. Rep. 8, 11629, 2018), though our HSE06 gives UO₂F₂ a gap of 5.0 eV. The shift exceeds the unshifted direct gap with the coupling, so the strength of the absorption near the edge is uncertain. r²SCAN misplaces the f levels of Np, so the transitions from or to them are unreliable.", "HSE06's own gap with the coupling is 2.71 eV, where this spectrum takes 2.87."]}, "run_times": {"this_property": ["r²SCAN single point (12 atoms, 48 k-points): 19 s on 4 vCPUs (Intel Xeon).", "HSE06 single point with band energies (12 atoms, 54 k-points, bands at 7 k-points): 2.7 min on 16 vCPUs (Intel Xeon).", "r²SCAN+SOC single point with band energies (12 atoms, 48 k-points, with a search for the band edges over many further k-points): 2.6 min on 16 vCPUs (Intel Xeon).", "r²SCAN+SOC single point with independent-particle optics (12 atoms, 80 k-points, 2,160-point k-mesh for the optics, 132 empty bands): 38 min on 32 vCPUs (Intel Xeon).", "r²SCAN single point with independent-particle optics (12 atoms, 80 k-points, 2,160-point k-mesh for the optics, 66 empty bands): 4.0 min on 16 vCPUs (Intel Xeon).", "r²SCAN single point with independent-particle optics (12 atoms, 90 k-points, 66 empty bands, k·p interpolation between the k-points): 5.5 min on 4 vCPUs (Intel Xeon).", "Together these used 23 vCPU-hours."]}}